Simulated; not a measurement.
{"material": "amorphous SiO₂/largely crystalline HfO₂ with an oxide layer of 75% Ga and 25% Pr", "family": "dipole layers between amorphous silica and largely crystalline hafnia", "design": {"dopant": "Ga", "codopant": "Pr", "share": 25}, "added_cations_1e14_per_cm2": {"Ga": 5.44, "Pr": 1.81}, "method": "Learned potentials made this structure. NEP89 quenched the two films, and PET-MAD relaxed them, and then, with every mass set to 25 u, melted the middle of the stack at 5000 K, held it at 3200 K for 4.5 ps, cooled it to 1400 K in 9 ps and then to 100 K, and relaxed it. r²SCAN in our DFT code at 500 eV (PAW, Γ point, dipole correction) then relaxed it for up to 12 steps, towards 0.12 eV/Å. Atoms tagged 0 stayed where the potentials put them, and those tagged 2 moved as one body. The undoped stacks' and crystalline oxides' values were calculated beforehand in our DFT code, with the same PAW files. A threshold shift is the vacuum step of a blank, which is the same stack with a layer of HfO₂, less this stack's. The learned potential is poor for open 4f shells, so it melted La in place of Pr, and only the DFT relaxation tells the two apart. There Pr is trivalent, with its 4f electrons held in the core, so their levels are left out of the gap.", "check_against_measurements": "This method missed its check: for six elements, differences between mean shifts were 0.32 V off, where 0.25 was allowed and predicting no change gives 0.44. That supports a large change's direction, and not its size. The other quantities are unchecked. No measured shift was compared for Ga. No measured shift was compared for Pr.", "limits": "There is no silicon channel, gate metal or fixed charge, and the layer was put at the interface by hand. The potentials have no explicit long-range electrostatics. PET-MAD's energies favour large dipoles more than r²SCAN's do, so it probably exaggerates differences between layers. The slab's free faces can set its gap. The melt's height is fixed by an assumed volume for each oxide, which the added thickness mostly repeats.", "note": "This is one small glass. Its step scatters from glass to glass by 0.6 to 1.2 V, depending on the layer, so only the mean of many is a prediction. A state's shares are as our DFT code divides it among the atoms, and another division would give other shares.", "caution": "Some of these results are doubtful; see the notes after them.", "zero_of_the_shifts": "The blank only adds HfO₂ to HfO₂, which should shift nothing, yet its vacuum step lies 0.26 ± 0.05 V from that of the stack with no layer, for an unknown cause. So the zero of these shifts is unsure by about that much, and those from the blank were mostly more negative than the measured ones. This layer's mean shift is negative from the blank and positive from the stack with no layer, so the calculation doesn't show which way it moves a threshold.", "threshold_shift_of_all_cells_V": {"mean": -0.034, "standard_error": 0.068, "cells": 127, "mean_from_the_stack_with_no_layer": 0.227}, "r2SCAN": {"vacuum_step_hafnia_less_silica_eV": -2.038, "slab_gap_eV": 3.847, "highest_filled_state_shares": {"O": 0.93, "Si": 0.0, "Hf": 0.0, "Ga": 0.02, "Pr": 0.04}, "lowest_empty_state_shares": {"O": 0.39, "Si": 0.0, "Hf": 0.6, "Ga": 0.0, "Pr": 0.0}, "threshold_shift_V": 0.761, "largest_force_left_eV_per_angstrom": 0.203, "dopants": {"Ga": {"effective_coordination_number": 4.11, "oxygen_bond_angstrom": 1.868, "share_of_its_oxygens_on_Si": 0.26, "share_of_its_oxygens_on_Hf": 0.53}, "Pr": {"effective_coordination_number": 4.11, "oxygen_bond_angstrom": 2.358, "share_of_its_oxygens_on_Si": 0.55, "share_of_its_oxygens_on_Hf": 0.36}}, "Si_O_Si_bridges": 42, "oxygens_on_one_Si": 12, "O_O_bonds": 0}, "structure_from_the_learned_potentials": {"cell_angstrom": [10.5, 10.5, 29.0], "elements": "O O O O O O Si O Si Si Si O O O O O Si Si Si O O O O O O Si Si Si O O O Si O O O O Si O O O O Si O O O O Si Si O O Si Si O O Si O O O O O Si Si Si Si O O O Si O O O Si O O Hf O O Hf Hf Hf O O O Hf O O O O Hf O O O Hf O O Hf O O O O Hf O Hf O O Hf O O O O O O Hf Hf Hf O Hf Hf O O O Hf Hf O Hf O O O Hf O Hf O O O O O O O O Hf Hf O O Hf Ga Ga O Pr O Ga Ga O O O O Ga O O Pr O O O Ga O", "tags": "01000110010010111010110110011101111010000110111101110000110000011010101022221112112112212212212122211122122221112211111112221112121121212122221111111111111111111111", "positions_angstrom": [[2.609, 7.785, 8.317], [6.43, 5.508, 11.675], [5.663, 5.964, 8.534], [4.306, 8.141, 6.369], [8.296, 1.01, 6.206], [5.921, 7.952, 11.642], [0.073, 2.011, 12.259], [8.242, 5.737, 7.529], [5.286, 4.387, 8.468], [4.008, 2.206, 15.474], [10.488, 8.053, 6.483], [6.395, 3.799, 7.459], [4.837, 4.982, 17.81], [2.153, 3.563, 5.749], [5.442, 3.768, 9.943], [1.0, 8.12, 10.588], [6.995, 2.558, 15.932], [8.825, 5.439, 6.043], [1.19, 7.371, 9.19], [3.838, 4.085, 7.806], [4.132, 1.191, 9.771], [2.396, 6.272, 15.573], [0.274, 1.742, 6.039], [6.503, 3.066, 12.338], [4.846, 9.95, 12.937], [6.728, 1.001, 6.536], [0.624, 3.317, 6.283], [3.389, 0.178, 13.317], [7.684, 6.943, 9.824], [10.193, 0.782, 11.076], [6.477, 1.127, 8.164], [5.479, 0.428, 9.231], [2.729, 3.114, 15.862], [6.187, 10.364, 10.59], [1.546, 2.745, 12.308], [6.797, 8.0, 7.553], [1.014, 4.144, 9.339], [1.538, 8.068, 5.965], [9.853, 0.628, 8.233], [2.889, 5.972, 6.294], [6.051, 10.086, 6.112], [2.973, 0.201, 10.398], [1.681, 0.485, 9.459], [4.785, 4.361, 5.389], [3.49, 2.459, 19.357], [2.365, 4.033, 10.232], [2.454, 4.037, 11.87], [0.188, 1.176, 9.556], [9.567, 6.902, 5.745], [0.182, 2.797, 9.903], [5.212, 9.346, 11.435], [7.175, 6.926, 11.383], [9.976, 4.324, 5.713], [4.895, 9.647, 8.434], [7.15, 6.618, 8.346], [6.222, 2.207, 5.552], [2.674, 9.705, 14.375], [0.829, 5.756, 9.354], [7.487, 4.775, 5.28], [0.604, 3.731, 7.838], [3.409, 4.463, 6.272], [5.507, 8.925, 7.115], [6.265, 3.812, 5.838], [5.588, 4.104, 11.543], [3.771, 9.278, 10.658], [0.049, 7.833, 8.135], [4.064, 4.059, 12.159], [2.859, 7.511, 6.734], [8.44, 7.42, 12.221], [9.984, 9.557, 6.134], [9.507, 6.841, 16.571], [9.77, 0.587, 6.626], [8.865, 3.533, 21.706], [1.872, 8.784, 21.713], [7.116, 10.198, 22.191], [3.616, 1.138, 23.72], [0.277, 9.465, 16.454], [3.926, 0.726, 18.509], [1.873, 8.388, 15.663], [5.367, 2.285, 23.294], [1.812, 4.948, 17.924], [7.663, 3.644, 16.93], [3.621, 8.829, 23.671], [3.455, 6.346, 17.357], [7.14, 7.417, 19.512], [1.868, 6.062, 21.903], [7.118, 6.388, 23.715], [10.455, 7.305, 19.49], [7.117, 4.947, 22.19], [1.868, 3.534, 21.709], [0.992, 2.348, 18.417], [5.37, 3.531, 21.707], [3.617, 10.197, 22.195], [7.124, 4.473, 19.932], [8.867, 8.782, 21.709], [8.866, 3.71, 19.307], [0.119, 6.388, 23.718], [5.366, 0.81, 21.906], [7.118, 1.139, 23.716], [2.078, 10.268, 18.194], [0.919, 3.393, 16.576], [3.893, 8.102, 16.391], [8.866, 2.285, 23.291], [3.619, 3.58, 23.665], [0.171, 9.912, 19.935], [1.87, 7.533, 23.295], [1.868, 0.812, 21.905], [0.117, 1.14, 23.718], [3.619, 6.386, 23.716], [5.823, 1.963, 18.88], [3.756, 7.477, 19.172], [9.781, 4.612, 17.681], [0.117, 10.199, 22.194], [3.618, 4.947, 22.19], [1.915, 8.671, 19.495], [5.496, 9.856, 18.189], [5.218, 3.864, 19.385], [8.814, 8.452, 19.677], [8.682, 9.731, 14.684], [0.066, 4.497, 20.112], [10.293, 1.674, 16.292], [5.368, 7.534, 23.291], [1.868, 2.285, 23.293], [0.117, 8.83, 23.669], [5.46, 8.45, 19.651], [3.657, 9.891, 20.1], [8.894, 1.748, 18.93], [8.867, 0.809, 21.903], [1.926, 3.732, 19.623], [5.366, 8.782, 21.707], [7.246, 0.638, 18.48], [7.173, 9.943, 20.132], [5.368, 6.059, 21.901], [4.065, 0.96, 16.528], [7.115, 8.831, 23.666], [3.57, 4.848, 20.139], [7.118, 3.582, 23.668], [7.979, 2.248, 14.634], [0.114, 3.581, 23.665], [0.117, 4.949, 22.191], [8.868, 7.534, 23.294], [8.868, 6.061, 21.904], [8.817, 9.705, 18.026], [0.113, 0.43, 17.971], [8.917, 8.612, 16.161], [7.962, 3.629, 13.267], [7.128, 8.23, 16.369], [5.662, 9.442, 15.572], [3.804, 1.569, 14.007], [9.339, 0.922, 14.834], [1.195, 5.8, 14.213], [9.456, 3.137, 12.384], [5.462, 2.934, 15.517], [7.888, 5.043, 14.402], [1.807, 5.319, 12.605], [8.802, 5.112, 15.941], [2.545, 0.44, 11.962], [0.05, 0.934, 13.492], [10.209, 8.81, 12.354], [6.994, 1.01, 16.519], [0.704, 7.611, 14.168], [0.12, 4.599, 15.188], [0.232, 6.29, 17.928], [1.67, 7.564, 17.716]]}, "structure_after_r2SCAN": {"cell_angstrom": [10.5, 10.5, 29.0], "elements": "O O O O O O Si O Si Si Si O O O O O Si Si Si O O O O O O Si Si Si O O O Si O O O O Si O O O O Si O O O O Si Si O O Si Si O O Si O O O O O Si Si Si Si O O O Si O O O Si O O Hf O O Hf Hf Hf O O O Hf O O O O Hf O O O Hf O O Hf O O O O Hf O Hf O O Hf O O O O O O Hf Hf Hf O Hf Hf O O O Hf Hf O Hf O O O Hf O Hf O O O O O O O O Hf Hf O O Hf Ga Ga O Pr O Ga Ga O O O O Ga O O Pr O O O Ga O", "tags": "01000110010010111010110110011101111010000110111101110000110000011010101022221112112112212212212122211122122221112211111112221112121121212122221111111111111111111111", "positions_angstrom": [[2.609, 7.785, 8.317], [6.463, 5.392, 11.709], [5.663, 5.964, 8.534], [4.306, 8.141, 6.369], [8.296, 1.01, 6.206], [5.922, 7.841, 11.597], [0.096, 1.91, 12.237], [8.242, 5.737, 7.529], [5.286, 4.387, 8.468], [3.97, 1.945, 15.434], [10.488, 8.053, 6.483], [6.395, 3.799, 7.459], [4.792, 4.628, 17.658], [2.153, 3.563, 5.749], [5.466, 3.727, 9.92], [1.0, 8.128, 10.567], [6.917, 2.1, 15.965], [8.825, 5.439, 6.043], [1.199, 7.361, 9.183], [3.838, 4.085, 7.806], [4.152, 1.137, 9.831], [2.409, 6.021, 15.432], [0.274, 1.742, 6.039], [6.495, 2.907, 12.291], [4.848, 9.798, 12.908], [6.728, 1.001, 6.536], [0.624, 3.317, 6.283], [3.374, -0.004, 13.278], [7.699, 6.875, 9.832], [10.193, 0.724, 11.045], [6.477, 1.127, 8.164], [5.5, 0.407, 9.24], [2.699, 2.87, 15.818], [6.218, 10.276, 10.577], [1.571, 2.634, 12.257], [6.797, 8.0, 7.553], [1.024, 4.117, 9.33], [1.538, 8.068, 5.965], [9.853, 0.628, 8.233], [2.889, 5.972, 6.294], [6.051, 10.086, 6.112], [2.976, 0.115, 10.376], [1.697, 0.469, 9.437], [4.785, 4.361, 5.389], [3.388, 2.152, 19.044], [2.409, 3.898, 10.145], [2.497, 3.901, 11.773], [0.201, 1.158, 9.541], [9.567, 6.902, 5.745], [0.164, 2.778, 9.902], [5.226, 9.24, 11.386], [7.189, 6.819, 11.386], [9.976, 4.324, 5.713], [4.895, 9.647, 8.434], [7.15, 6.618, 8.346], [6.222, 2.207, 5.552], [2.698, 9.496, 14.334], [0.884, 5.735, 9.384], [7.487, 4.775, 5.28], [0.604, 3.731, 7.838], [3.409, 4.463, 6.272], [5.507, 8.925, 7.115], [6.265, 3.812, 5.838], [5.611, 3.998, 11.522], [3.788, 9.192, 10.612], [0.049, 7.833, 8.135], [4.087, 3.928, 12.125], [2.859, 7.511, 6.734], [8.435, 7.295, 12.257], [9.984, 9.557, 6.134], [9.707, 6.699, 16.399], [9.77, 0.587, 6.626], [8.816, 3.106, 21.544], [1.823, 8.357, 21.551], [7.066, 9.771, 22.029], [3.566, 0.711, 23.558], [0.285, 9.261, 16.325], [3.926, 0.362, 18.384], [1.865, 8.147, 15.579], [5.318, 1.858, 23.132], [1.72, 4.666, 17.774], [7.456, 2.731, 17.355], [3.571, 8.402, 23.509], [3.435, 6.025, 17.218], [7.126, 7.069, 19.293], [1.819, 5.635, 21.741], [7.069, 5.962, 23.553], [10.406, 6.959, 19.366], [7.067, 4.521, 22.028], [1.818, 3.108, 21.547], [0.905, 2.09, 18.236], [5.321, 3.104, 21.545], [3.567, 9.77, 22.032], [7.069, 4.082, 19.804], [8.817, 8.355, 21.547], [8.764, 3.31, 19.052], [0.069, 5.962, 23.556], [5.316, 0.384, 21.744], [7.068, 0.712, 23.554], [2.035, 9.972, 18.113], [0.841, 3.134, 16.401], [3.879, 7.809, 16.303], [8.817, 1.859, 23.129], [3.569, 3.153, 23.503], [0.119, 9.536, 19.789], [1.82, 7.106, 23.133], [1.818, 0.385, 21.743], [0.067, 0.713, 23.556], [3.57, 5.96, 23.554], [5.691, 1.453, 18.962], [3.741, 7.111, 19.035], [9.615, 4.341, 17.406], [0.068, 9.772, 22.032], [3.568, 4.521, 22.027], [1.893, 8.337, 19.35], [5.502, 9.472, 18.003], [5.173, 3.463, 19.202], [8.769, 8.132, 19.495], [8.765, 9.515, 14.485], [-0.026, 4.132, 19.908], [10.217, 1.428, 16.196], [5.319, 7.107, 23.129], [1.818, 1.858, 23.131], [0.067, 8.403, 23.507], [5.453, 8.095, 19.473], [3.642, 9.51, 19.951], [8.957, 1.304, 18.945], [8.818, 0.382, 21.741], [1.861, 3.412, 19.46], [5.316, 8.356, 21.544], [7.235, 0.374, 18.325], [7.149, 9.592, 19.955], [5.319, 5.633, 21.739], [4.009, 0.647, 16.415], [7.065, 8.404, 23.504], [3.542, 4.46, 19.983], [7.068, 3.155, 23.505], [7.941, 2.016, 14.679], [0.065, 3.154, 23.502], [0.068, 4.522, 22.029], [8.818, 7.107, 23.132], [8.819, 5.634, 21.741], [8.765, 9.388, 17.83], [0.087, 0.159, 17.878], [8.933, 8.424, 15.998], [7.905, 3.389, 13.302], [7.23, 7.782, 16.04], [5.626, 9.047, 15.437], [3.761, 1.408, 13.934], [9.334, 0.71, 14.72], [1.263, 5.638, 14.039], [9.455, 3.003, 12.461], [5.445, 2.637, 15.532], [7.743, 4.722, 14.534], [1.831, 5.214, 12.421], [9.011, 5.166, 15.646], [2.511, 0.274, 11.942], [0.114, 0.802, 13.445], [10.186, 8.741, 12.337], [6.858, 0.488, 16.328], [0.738, 7.442, 14.032], [0.158, 4.417, 14.976], [0.217, 5.965, 17.834], [1.658, 7.271, 17.6]]}, "notes_on_the_results": {"known_limit": "Where our DFT code holds a lanthanide's 4f shell in the core, it uses pslibrary's PAW files with an added f projector. That projector was set by agreement with VASP, so a repeat in VASP isn't wholly independent. "}, "run_times": ["melt and quench of 2 cells with the learned potential PET-MAD, 64 runs (164 atoms): 2,189 to 5,315 s each on 4 vCPUs (AMD EPYC, Intel Xeon).", "r²SCAN relaxation in our DFT code, 127 runs (164 atoms): 112 to 1,288 s each on 16 vCPUs (AMD EPYC, Intel Xeon).", "HSE06 single point in our DFT code, 4 runs (164 atoms): 423 to 804 s each on 16 vCPUs (AMD EPYC, Intel Xeon).", "r²SCAN relaxation in our DFT code (164 atoms): 599 s on 16 vCPUs (AMD EPYC)."]}